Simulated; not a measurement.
{"formula": "VSi2", "space_group": "P6_222", "property": "phonon-limited electrical resistivity", "method": {"name": "An attempt at harmonic phonons and their coupling to the electrons by linear response in r²SCAN, without spin–orbit coupling, and then at the Boltzmann equation, whose result our own script scales to the converged plasma energy", "program": "dft", "known_error": "In our tests it gave 0.35 to 1.6 times the measured resistivities of 37 compounds, and typically 0.85 times."}, "notes": ["The DFT code relaxed the crystal again in r²SCAN, where its volume is the same. Linear response gave its harmonic phonons and their coupling to the electrons, on a mesh that stands for a supercell 13 Å wide. The electrons' smearing of 0.4 eV, with which the phonons were calculated, can hide a weak charge-density wave. For the sums over the Fermi surface, the phonons and their coupling were interpolated onto a much denser mesh."], "caution": "Some of these results are doubtful; see the notes after them.", "structure": {"cell": {"a": 4.53, "c": 6.325}, "sites": [["V", "3c", 0.5, 0, 0], ["Si", "6i", 0.1626, 0.3252, 0]], "relaxed_in": "r²SCAN", "starting_structure": "a calculated one from the Materials Project"}, "values": {"resistivity_300K_microohm_cm": null}, "ground_state": {"method": "r²SCAN", "program": "dft", "energy_above_hull_meV_per_atom": 0, "magnetic_order": "ferromagnetic", "kind_of_order_is_decided_in_this_method": false}, "notes_on_the_results": {"notes": ["No value is given. The ground state has moments, which a run in PBEsol didn't keep, and this calculation is of the crystal without them.", "The run's numbers follow all the same. They may be far off.", "By the Boltzmann equation, phonons give a perfect crystal 49.1 μΩ cm at 300 K, as the inverse of its mean conductivity. It is 67.4 in the plane of a and b, and 31.9 along c.", "Carriers, in r²SCAN: a plasma energy of 2.83 eV, 0.64 states per eV per atom at the Fermi level, and a root mean square speed of 0.24 × 10⁶ m/s. The plasma energy is a root mean square over directions. It is 2.40 in the plane of a and b, and 3.53 along c. The density of states is averaged over much less than 0.1 eV, and a mean over that range differs from it.", "Scattering: λ = 0.40, and λ_tr = 0.40 with each collision counted by how much it turns the current. Half of λ_tr comes from phonons under 34.6 meV. The lifetime, by Drude's formula, is 12.5 fs.", "In μΩ cm, the resistivity is 1207 λ_tr over the square of the plasma energy in eV, times 0.85 for how fully 300 K excites the phonons, and times 0.96 for the rest: the current favours the states that scatter least, and the bands change within kT of the Fermi level. With only the temperature and the phonons' excitation changed, as in Ziman's formula, it rises by 0.440% per K at 300 K, and falls to 2.6 μΩ cm at 77 K, where that formula errs high. Half of the resistivity at 77 K comes from phonons under 28.4 meV.", "The mean free path, weighted by the current, is 4.62 nm. A square wire 8 nm wide along c, the best of three directions at right angles, would have 43.0 μΩ cm, if its walls scatter every electron diffusely. Wires in other directions may differ: in our two tests on cubic metals, they gave up to 7% more in NiAl, and about twice as much in ReO₃.", "By Drude's formula, the resistivity is scaled from the plasma energy on the Fermi surface's mesh to the converged one. The mean free path isn't scaled, and its change with the mesh isn't given. With an eighth of the points on the mesh for the Fermi surface, the resistivity comes out within 1%, and changes by up to 3% along single directions, and the wire's differs by 4%. The full mesh's density of states is within 3% of the converged one. The phonons' own mesh wasn't refined. At q = (0.5, 0, 0) and q = (0.5, 0, 0.5) in the reciprocal axes of the cell that is given, where a distortion would double the primitive cell, the phonons are merely interpolated, so an instability there could be missed.", "The Fermi level lies on a narrow peak, where the density of states is 31% above its mean over about 0.2 eV either way. The smeared phonons don't feel that peak, and scattering would wash it out, so λ may be too high.", "The remaining notes are on the crystal's structure and ground state.", "The magnetic order is undecided, since the lowest states are too close to rank with confidence. DFT often gives a metal weak moments that the real one lacks, so this one's may not be real."]}, "run_times": {"this_property": ["r²SCAN single point, 2 runs (9 atoms): 7 s (100 k-points) and 13 s (968 k-points) on 4 vCPUs (AMD EPYC).", "r²SCAN relaxation (9 atoms, 384 k-points, 2 steps): 11 s on 4 vCPUs (AMD EPYC).", "r²SCAN DFPT electron–phonon coupling with its ground state, Boltzmann resistivity and Eliashberg equations (9 atoms, 486 k-points, 18-point q-mesh, 9,216-point fine k- and q-mesh): 50 min on 60 vCPUs (Intel Xeon).", "Together these used 50 vCPU-hours."]}}